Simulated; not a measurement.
{"formula": "BaCa2Au6", "space_group": "Immm", "property": "electric field gradients and quadrupole couplings", "method": {"name": "r²SCAN", "program": "dft", "known_error": "These runs use's own PAW data, which differ from the ground state's."}, "notes": ["The gradients are for atoms at rest. Vzz is the tensor's principal value of largest size. A coupling is the size of eQVzz/h, for the isotope's tabulated quadrupole moment Q (Stone, IAEA, INDC(NDS)-0833, 2021). A site's number counts its element's sites in the structure's order.", "Spin–orbit coupling is left out, which can move the gradients at and beside Au. In our tests it moved some heavy elements' by next to nothing, and Bi's in Bi₂Se₃ by over half."], "caution": "Some of these results are doubtful; see the notes after them.", "structure": {"cell": {"a": 3.93, "b": 7.936, "c": 14.305}, "sites": [["Ba", "2a", 0, 0, 0], ["Ca", "4j", 0.5, 0, 0.3592], ["Au", "4h", 0, 0.1733, 0.5], ["Au", "8l", 0, 0.3007, 0.3193]], "relaxed_in": "r²SCAN", "starting_structure": "a calculated one from the Alexandria database"}, "values": {"sites": {"Ba": {"Vzz_1e21_V_per_m2": 5.24, "asymmetry": 0.96, "isotope": "137Ba", "quadrupole_coupling_size_MHz": 29.9, "highest_NQR_line_MHz": 17.1}, "Ca": {"Vzz_1e21_V_per_m2": 0.74, "asymmetry": 0.66, "isotope": "43Ca", "quadrupole_coupling_size_MHz": 0.728, "highest_NQR_line_MHz": 0.149}, "Au1": {"Vzz_1e21_V_per_m2": 28.0, "asymmetry": 0.71, "Vzz_axis": "along a", "isotope": "197Au", "quadrupole_coupling_size_MHz": 371, "highest_NQR_line_MHz": 200}, "Au2": {"Vzz_1e21_V_per_m2": -13.6, "asymmetry": 0.3, "Vzz_axis": "along c", "isotope": "197Au", "quadrupole_coupling_size_MHz": 180, "highest_NQR_line_MHz": 91.3}}}, "ground_state": {"method": "r²SCAN", "program": "dft", "energy_above_hull_meV_per_atom": 73, "magnetic_order": "none"}, "notes_on_the_results": {"notes": ["By Löwdin's projections in the DFT code, Au1's d orbitals hold 9.72 electrons, and dxy + dx²−y² − (dxz + dyz)/2 − dz² is −0.01, with z along the axis of Vzz; Au2's d orbitals hold 9.76 electrons, and dxy + dx²−y² − (dxz + dyz)/2 − dz² is +0.02, with z along the axis of Vzz. These counts move charge from anions to cations, so they compare only between sites with like neighbours, and to about 0.03 electron. A positive imbalance makes Vzz more positive, but uneven p orbitals, which aren't counted, often outweigh it.", "The gradient at Au1 and Au2 is less sure than the known error says. Those of linear gold(I) were 11 to 38% too small, and those of square-planar gold(III) up to 1.9 mm/s off, most of all where the measured one is near zero.", "At Ba and Ca, a coarser mesh of k-points may change the gradient by up to a quarter, or by 0.04 × 10²¹ V/m² where it is small.", "Where the asymmetry is near 1, Vzz's sign and axis say little."]}, "run_times": {"this_property": ["r²SCAN single point with electric field gradients (9 atoms, 2,160 k-points): 1.9 min on 16 vCPUs (Intel Xeon).", "r²SCAN single point with electric field gradients on a coarser k-mesh as a check (9 atoms, 1,024 k-points): 95 s on 4 vCPUs (Intel Xeon).", "r²SCAN single point (9 atoms, 400 k-points): 40 s on 4 vCPUs (AMD EPYC).", "Together these used 39 vCPU-minutes."]}}